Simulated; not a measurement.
{"formula": "K2Hg(CN)4", "space_group": "Fd-3m", "property": "the elastic constants, and the bulk, shear and Young's moduli", "method": {"name": "small strains, starting from the crystal as relaxed in revTPSS", "program": "VASP 6.6.1", "run_in": "revTPSS", "as_run": ["VASP strained the relaxed crystal, in revTPSS."], "in_general": "The cell is strained slightly along each independent direction, its atoms are relaxed, and the elastic constants are read from the stresses, in the ground state's own method and magnetic order. The moduli are Hill's means for a dense polycrystal at 0 K. They say how a perfect crystal gives at first, and nothing of when it yields or breaks. Our DFT code, VASP or ABINIT gives the forces and stresses, and our own scripts fit the constants to them. Outside our DFT code they also relax the atoms, and they correct VASP's stress for its cutoff."}, "notes": ["VASP strained the relaxed crystal, in revTPSS."], "values": {"bulk_modulus_in_GPa": 14, "shear_modulus_in_GPa": 3, "Young's_modulus_in_GPa": 10}, "structure": {"origin_choice": 2, "cell": {"a": 13.023}, "sites": [["K", "16c", 0, 0, 0], ["Hg", "8b", 0.375, 0.375, 0.375], ["C", "32e", 0.2772, 0.2772, 0.2772], ["N", "32e", 0.2254, 0.2254, 0.2254]], "relaxed_in": "revTPSS", "starting_structure": "a calculated one from the Materials Project"}, "notes_on_the_results": {"notes": ["Elastic constants in GPa (atoms relaxed under strains of about 1%): C₁₁ = 19.5, C₁₂ = 11.0, C₄₄ = 3.0.", "A polycrystal, by Hill's mean: bulk modulus 13.8 GPa, shear modulus 3.5 GPa, Young's modulus 9.6 GPa, Poisson's ratio 0.38."]}, "run_times": {"this_calculation": ["The learned potential PET-OMat, finite-difference Hessian to precondition DFT's relaxation, 3 runs (22 atoms): 8 to 19 s each on 4 vCPUs (AMD EPYC), summing to 46 s.", "VASP, revTPSS relaxation in a fixed cell for the elastic constants, 3 runs (22 atoms, 4×4×4 k-mesh): from 3.4 min (1 step) to 34 min (7 steps) on 16 vCPUs (AMD EPYC), summing to 65 min.", "Together these used 17 vCPU-hours."]}}